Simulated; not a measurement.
{"formula": "Ti2AuGa", "space_group": "P4/mmm", "property": "magnetic ground state among collinear orders", "method": {"name": "r²SCAN", "program": "dft", "known_error": "On metals with no moment on V to Ni or in an f shell in our tests, it told rightly whether a magnet has a net moment or is an antiferromagnet in 4 of 7, gave moments to 7 of 18 that have no magnetic order, and made weak magnets' moments several times too large. Its competing phases and elements may have used any of our builds. Put on one zero, their energies agreed within 0.13 meV per atom in nine of ten, but about one magnetic run in fifty ended in another state."}, "notes": ["The moments are spins alone, and a site's is that within a sphere whose radius is about 0.4 of its atom's shortest bond.", "The values with spin–orbit coupling rest on a further run, with no atom moved and the spins started along c. All the others leave it out.", "r²SCAN can give a metal moments that are too large, or that the real one lacks, and can choose the wrong order."], "caution": "Some of these results are doubtful; see the notes after them.", "structure": {"cell": {"a": 2.887, "c": 7.811}, "sites": [["Ti", "2g", 0, 0, 0.2566], ["Au", "1c", 0.5, 0.5, 0], ["Ga", "1d", 0.5, 0.5, 0.5]], "relaxed_in": "r²SCAN", "starting_structure": "a calculated one from the Alexandria database"}, "values": {"magnetic_order": "antiferromagnetic", "kind_of_order_is_decided_in_this_method": false, "net_moment_μB_per_formula_unit": 0.0, "site_moments_μB": {"Ti": [0.73, -0.73], "Ga": [0.05, -0.05]}, "with_spin_orbit": {"sizes_of_spin_moments_μB": {"Ti": 0.72}}, "without_it_on_the_same_k_points": {"sizes_of_spin_moments_μB": {"Ti": 0.71}}, "list_of_orders": [{"order": "the ground state's order (spins opposed in none of the Ti–Ti pairs at 2.90 Å, none at 3.79 Å and all at 3.97 Å)", "energy_meV_per_magnetic_atom": -6.0}, {"order": "parallel spins", "energy_meV_per_magnetic_atom": 0}, {"order": "spins opposed in none of the Ti–Ti pairs at 2.90 Å, all at 3.79 Å and all at 3.97 Å", "energy_meV_per_magnetic_atom": 8.1}, {"order": "spins opposed in none of the Ti–Ti pairs at 2.90 Å, all at 3.79 Å and none at 3.97 Å", "energy_meV_per_magnetic_atom": 8.4}]}, "ground_state": {"method": "r²SCAN", "program": "dft", "energy_above_hull_meV_per_atom": 20}, "notes_on_the_results": {"notes": ["By their coarse meshes of k-points, the list's energies can be several meV off.", "The magnetic order is undecided, since the lowest states are too close to rank with confidence. One of them has a net moment of 1.7 μB per formula unit, and the values are for another. Spins are parallel out to 3.80 Å, and opposed in all of the Ti–Ti pairs at 4.01 Å and in none at 4.08 Å. The spins form (001) layers 3.8 to 4.0 Å apart, two up and two down.", "This is the lowest state found from 13 collinear starts. The list's distances and energies, per Ti, are from rougher runs with fewer k-points, on the structure relaxed from parallel spins. With the two compared states relaxed and with the full k-points, this state lies 3.8 meV per Ti below parallel spins. The list leaves out further states, from +15.9 up."]}}